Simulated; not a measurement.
{"formula": "Li2CoGeO4", "space_group": "Pc", "property": "magnetic ground state among collinear orders", "method": {"name": "r²SCAN+U (U = 2.3 eV on Co)", "program": "dft", "known_error": "On oxides and halides with a U in our tests, it told rightly whether a magnet has a net moment or is an antiferromagnet in 158 of 184, missed measured ordered moments by 0.3 μB on average, and gave an order to 10 of 11 that really have none. Its competing phases and elements may have used any of our builds. Put on one zero, their energies agreed within 0.13 meV per atom in nine of ten, but about one magnetic run in fifty ended in another state."}, "notes": ["The moments are spins alone, and a site's is that within a sphere whose radius is about 0.4 of its atom's shortest bond.", "A label such as O1 counts that element's sites, in the structure's order.", "In our tests on oxides, the gap in r²SCAN with a U missed measured ones by 0.5 eV on average, and was about as often too wide as too narrow."], "caution": "Some of these results are doubtful; see the notes after them.", "structure": {"cell": {"a": 5.021, "b": 5.459, "c": 8.085, "beta": 128.3}, "sites": [["Li", "2a", 0, 0.1626, 0], ["Li", "2a", 0.2507, 0.3273, 0.7513], ["Co", "2a", 0.7443, 0.3348, 0.2457], ["Ge", "2a", 0.4938, 0.1676, 0.5002], ["O", "2a", 0.1429, 0.1746, 0.5005], ["O", "2a", 0.3739, 0.3229, 0.2716], ["O", "2a", 0.6068, 0.1371, -0.001], ["O", "2a", 0.8371, 0.3187, 0.7288]], "relaxed_in": "r²SCAN+U (U = 2.3 eV on Co)", "starting_structure": "a calculated one from the Alexandria database"}, "values": {"magnetic_order": "antiferromagnetic", "kind_of_order_is_decided_in_this_method": true, "net_moment_μB_per_formula_unit": 0.0, "site_moments_μB": {"Co": [2.5, -2.5], "O1": [0.04, -0.04], "O2": [0.04, -0.04], "O3": [0.04, -0.04], "O4": [0.04, -0.04]}, "list_of_orders": [{"order": "the ground state's order (spins opposed in half of the Co–Co pairs at 4.43 Å, all at 5.02 Å, 1/3 at 5.45 Å and all at 6.34 Å)", "energy_meV_per_magnetic_atom": -2.3}, {"order": "spins opposed in half of the Co–Co pairs at 4.43 Å, all at 5.02 Å, 1/3 at 5.45 Å and none at 6.34 Å", "energy_meV_per_magnetic_atom": -2.1}, {"order": "spins opposed in half of the Co–Co pairs at 4.43 Å, all at 5.02 Å, 2/3 at 5.45 Å and all at 6.34 Å", "energy_meV_per_magnetic_atom": -2.1}, {"order": "spins opposed in half of the Co–Co pairs at 4.43 Å, all at 5.02 Å, 2/3 at 5.45 Å and none at 6.34 Å", "energy_meV_per_magnetic_atom": -1.8}, {"order": "parallel spins", "energy_meV_per_magnetic_atom": 0}, {"order": "spins opposed in all of the Co–Co pairs at 4.43 Å, none at 5.02 Å, 1/3 at 5.45 Å and none at 6.34 Å", "energy_meV_per_magnetic_atom": 0.3}]}, "ground_state": {"method": "r²SCAN+U", "program": "dft", "energy_above_hull_meV_per_atom": 0}, "notes_on_the_results": {"notes": ["By their coarse meshes of k-points, the list's energies can be several meV off.", "Spins are opposed in half of the Co–Co pairs at 4.43 Å and in all at 5.02 Å. The spins form alternating (100) layers, 3.9 Å apart.", "This is the lowest state found from 13 collinear starts. The list's distances and energies, per Co, are from rougher runs with fewer k-points, on the structure relaxed from parallel spins. With the full k-points, and relaxed only where that promised a gain, this state lies 2.3 meV per Co below parallel spins. Relaxing this order promised next to no gain, so its structure is the one to which the parallel start relaxed. The list leaves out further states, from 0.0 up.", "The electrons with a U may settle in several states, and this is the lowest that a search found in this cell."]}}